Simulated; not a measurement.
{"formula": "Mg2ZrS4", "space_group": "Cmcm", "property": "relaxed structure and formation energy", "method": {"name": "r²SCAN", "program": "dft", "known_error": "On compounds other than oxides and halides in our tests, it missed measured formation enthalpies by 0.06 eV per atom and volumes by 1.6% on average. Its competing phases and elements may have used any of our builds. Put on one zero, their energies agreed within 0.13 meV per atom in nine of ten, but about one magnetic run in fifty ended in another state."}, "notes": ["A learned potential took the relaxation's first steps, and DFT finished it. No distortion of lower symmetry was looked for, except any that an order of spins or orbitals brings, so the crystal may be unstable against one.", "The hull is built from a list of measured and predicted phases of these elements, in the same method. Most of those were relaxed by a learned potential and then loosely by DFT, which in a few left the potential's cell as it was.", "In our tests the cohesive energies of 22 transition metals missed by 0.4 eV per atom on average, and a compound carries its elements' errors in proportion.", "A label such as S1 counts that element's sites, in the structure's order.", "The formation energy is relative to hcp Mg, ω-Zr (lower in r²SCAN than its usual form) and orthorhombic S₈.", "Our list of phases has no other structure of this formula, so none was compared."], "caution": "Some of these results are doubtful; see the notes after them.", "values": {"formation_energy_eV_per_atom": -1.66, "energy_above_hull_meV_per_atom": 67, "cohesive_energy_eV_per_atom": 4.65, "band_gap_eV": 0.67, "gap_is_direct": false, "least_direct_gap_eV": 0.91, "density_g_per_cm3": 3.38, "volume_Å3_per_atom": 18.84, "magnetic_order": "none", "dimensions_of_bonding": 3, "is_polar": false, "nearest_neighbours_Å": {"Mg–S": 2.47, "Zr–S": 2.57}, "neighbours": {"Mg": "6 S at 2.47 to 2.67 Å [MgS₆ octahedron, angles 83 to 95°]", "Zr": "8 S (2 at 2.57, 4 at 2.65 and 2 at 3.40 Å)", "S1": "4 Mg at 2.47 Å and 2 Zr at 3.40 Å", "S2": "2 Mg at 2.53 Å and 2 Zr at 2.57 Å", "S3": "3 Mg (1 at 2.56 and 2 at 2.67 Å) and 2 Zr at 2.65 Å"}, "shortest_distances_of_other_pairs_Å": {"Mg–Mg": 3.44, "Zr–Zr": 3.55, "Mg–Zr": 3.8}, "lowest_mixture_of_other_formulas": [{"formula": "MgS", "space_group": "Fm-3m", "share_of_atoms": 0.571, "formation_energy_eV_per_atom": -1.677, "structure_is_from": "the Materials Project"}, {"formula": "ZrS2", "space_group": "P-3m1", "share_of_atoms": 0.429, "formation_energy_eV_per_atom": -1.793, "structure_is_from": "the Materials Project"}], "energy_above_that_mixture_meV_per_atom": 67}, "structure": {"cell": {"a": 3.554, "b": 12.147, "c": 12.218}, "sites": [["Mg", "8f", 0, 0.3749, 0.0656], ["Zr", "4c", 0, 0.1226, 0.25], ["S", "4a", 0, 0, 0], ["S", "4c", 0, 0.4695, 0.25], ["S", "8f", 0, 0.2796, 0.6214]], "relaxed_in": "r²SCAN", "before_relaxation": {"source": "a calculated one from the Alexandria database", "space_group": "Cmcm", "cell": {"a": 3.57, "b": 12.228, "c": 12.233}, "sites": [["Mg", "8f", 0, 0.3747, 0.0659], ["Zr", "4c", 0, 0.1218, 0.25], ["S", "4a", 0, 0, 0], ["S", "4c", 0, 0.4689, 0.25], ["S", "8f", 0, 0.2803, 0.6213]]}}, "notes_on_the_results": {"notes": ["With a gap as narrow as this crystal's, r²SCAN can put the wrong valley lowest, as it does in Ge.", "Through its 6 S, Mg shares edges with 5 Mg and 5 Zr, and corners with 3 Mg (Mg–S–Mg 126 to 180°) and 2 Zr. Through its 8 S, Zr shares faces with 2 Zr, edges with 10 Mg, and corners with 4 Mg and 2 Zr.", "No moments survive from a start with parallel spins.", "The band gap is indirect, from Γ to the zone-boundary point k = (0, 1, 0). The least direct gap lies at Γ. Here k is in the reciprocal axes of the conventional cell.", "At its size, the gap in r²SCAN is typically 20 to 40% too narrow, by our tests, and can be under half the real one."]}, "run_times": {"relaxation_and_ground_state": ["The learned potential PET-MAD, first guess at the structure, which DFT may not use (14 atoms): 14 s on 4 vCPUs (AMD EPYC).", "r²SCAN single point, 3 runs (14 atoms): from 13 s (48 k-points, spin-polarised) to 16 s (192 k-points) on 4 vCPUs (AMD EPYC), summing to 43 s.", "r²SCAN relaxation (14 atoms, 80 k-points, 5 steps): 8 s on 16 vCPUs (AMD EPYC).", "r²SCAN single point with band energies (14 atoms, 80 k-points, bands at 118 k-points): 10 s on 16 vCPUs (AMD EPYC).", "r²SCAN single point with band energies, 2 runs (14 atoms, 80 k-points): 9 s (bands at 7 k-points) and 12 s (bands at 24 k-points) on 4 vCPUs (AMD EPYC).", "Together these used 10 vCPU-minutes."]}}